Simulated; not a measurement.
{"formula": "Au2CuAl", "space_group": "Fm-3m", "property": "plasma frequency and Fermi velocity", "method": {"name": "r²SCAN", "program": "The DFT code and BoltzTraP2 26.3.1", "known_error": "In our tests on 28 metals, its plasma frequencies missed the measured ones by 13% in the median and were mostly too high, most of all in the magnets Fe and FeSn, at 1.7 and 2.6 times the measured."}, "notes": ["BoltzTraP2 interpolated the bands from 120 irreducible k-points. The sums over the Fermi surface are at 300 K, without spin–orbit coupling. The plasma frequency is Drude's, unscreened. All electrons are taken to have one mean free path λ, which isn't calculated. Correlations that make electrons heavier are left out."], "structure": {"cell": {"a": 6.23}, "sites": [["Au", "8c", 0.25, 0.25, 0.25], ["Cu", "4a", 0, 0, 0], ["Al", "4b", 0.5, 0.5, 0.5]], "relaxed_in": "r²SCAN", "starting_structure": "a calculated one from the Open Quantum Materials Database"}, "values": {"plasma_frequency_eV": 9.0, "rms_fermi_velocity_1e5_m_per_s": 13.8, "resistivity_times_mean_free_path_1e-16_ohm_m2": 8.41}, "ground_state": {"method": "r²SCAN", "program": "dft", "energy_above_hull_meV_per_atom": 0, "magnetic_order": "none"}, "notes_on_the_results": {"notes": ["On their own k-mesh, these sums have 0.25 states per eV and atom at the Fermi level."]}, "run_times": {"this_property": ["r²SCAN single point with band energies, 3 runs (4 atoms, 9×9×9 k-mesh): from 7 s (bands at 56 k-points) to 9 s (bands at 320 k-points) on 4 vCPUs (AMD EPYC), summing to 23 s.", "BoltzTraP2, band interpolation and Boltzmann transport, 2 runs (4 atoms, 3 bands): 9 s (56 irreducible k-points) and 10 s (120 irreducible k-points) on 4 vCPUs (AMD EPYC).", "Together these used 2.8 vCPU-minutes."]}}